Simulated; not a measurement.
{"formula": "LiIO3", "space_group": "P6_3", "property": "band gap under pressure", "method": {"name": "r²SCAN, from cells of slightly less and more volume with the shape and atoms relaxed, at 0 K", "program": "dft", "known_error": "In our tests of r²SCAN on nine mostly stiff crystals without moments, the gap's dE/d ln V was on average 1.0 eV from the measured one and its dE/dP 7 meV per GPa, though a soft crystal's error per GPa can be many times that."}, "notes": ["The slopes leave out spin–orbit coupling, which can change them.", "The remaining notes are on the crystal's structure and ground state.", "The gap in r²SCAN is typically 20 to 30% too narrow, by our tests."], "structure": {"cell": {"a": 5.477, "c": 5.142}, "sites": [["Li", "2a", 0, 0, 0], ["I", "2b", "1/3", "2/3", 0.0716], ["O", "6c", 0.0956, 0.7551, 0.2376]], "relaxed_in": "r²SCAN", "starting_structure": "a measured one from the Crystallography Open Database"}, "values": {"gap_slope_with_pressure_meV_per_GPa": -75.5, "gap_slope_with_log_volume_eV": 2.57, "least_direct_gap_slope_with_log_volume_eV": 2.47, "hydrostatic_bulk_modulus_GPa": 34.1}, "measured": ["Measured: bulk modulus 33.5 GPa."], "ground_state": {"method": "r²SCAN", "program": "dft", "energy_above_hull_meV_per_atom": 0, "band_gap_eV": 4.26, "band_gap_with_spin_orbit_eV": 4.19, "magnetic_order": "none"}, "notes_on_the_results": {"notes": ["With 2% less and more volume (steps of 0.02 in ln V), and the shape and atoms relaxed, the pressure changes by +0.72 and −0.64 GPa, which is a bulk modulus of 34.1 GPa. Each 1% of volume changes a by 0.23% and c by 0.54%.", "The r²SCAN gap changes by −51 meV when squeezed and by +52 meV when stretched, so dE/d ln V is 2.57 eV and dE/dP is −75.5 meV per GPa.", "The least direct gap changes by −50 meV when squeezed and by +49 meV when stretched, so its dE/d ln V is 2.47 eV and its dE/dP is −72.6 meV per GPa."]}, "run_times": {"this_property": ["r²SCAN relaxation in a fixed cell, 5 runs (10 atoms, 392 k-points): from 7 s (1 step) to 12 s (5 steps) on 16 vCPUs (AMD EPYC), summing to 47 s.", "r²SCAN single point with band energies, 3 runs (10 atoms, bands at 45 k-points): from 11 s (80 k-points) to 13 s (5×5×5 k-mesh) on 4 vCPUs (AMD EPYC), summing to 36 s.", "Together these used 15 vCPU-minutes."]}}